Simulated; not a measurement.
{"material": "AlN with Mg on 25% of the cation sites and W on 8.33% of the cation sites, stress-free", "wanted": "its permittivity, stiffness and piezoelectric constants", "series": ["AlN with 3n Mg on cation sites and n W on cation sites, in a cell of 48 formula units, stress-free: the number n changes"], "method": "Plane-wave PAW DFT in our DFT code, at 0 K, in a neutral periodic cell of 48 formula units, Al32Mg12W4N48, with a smooth cutoff centred at 570 eV (510 in HSE06). Structures were searched with the learned potential PET-MAD, and relaxed on the forces of r²SCAN+rVV10. The cations are in one fixed quasi-random arrangement. The cell's a and c are relaxed, and it keeps its hexagonal shape. Values in r²SCAN, PBEsol, LDA and HSE06 are each relaxed again in that functional, on its own lattice. Gaps are between the last filled and the first empty level on four k-points that include Γ, after a search for lower electronic states. Optical permittivities and Born charges are by perturbation theory, on k-points that our DFT code refines. The ions' harmonic response, the stiffness and the Berry phases are by finite differences on the k-point (¼, ¼, ¼), and in HSE06 on those four points.", "definitions": "Permittivities are relative and at fixed strain, stiffnesses are at fixed field, and piezoelectric constants are the proper ones. All are those of one domain, with no part from moving walls, hopping defects or a change of phase. Axis 3 is c, from a cation to the anion that it bonds along c, and the tensors are averaged about it. d33f = e33/C33 and e31f = e31 − e33·C13/C33 are a clamped film's, kt² = e33²/(e33² + ε₀·ε33·C33), and the sound speed is the longitudinal one at open circuit. The effective polar frequency is that at which one vibration with all the Born charges' strength would give the ions' part of the permittivity. The shifts are means along axis 3, for a field or a strain along it, and linearity is tested only there. Coordinations are Hoppe's effective ones.", "known_errors": ["Mean errors of r²SCAN+rVV10 against measurements at room temperature, with marks that were set beforehand: undoped wurtzites' stiffness, 5% on 15 values (mark 10%); undoped wurtzites' piezoelectric constants, 17% on 6 values (mark 20%); undoped wurtzites' static permittivity, 8% on 5 values (mark 15%); AlScN's stiffness, 5% on 14 values (mark 10%) and 8% on 6 changes with doping (mark 50%); AlScN's piezoelectric constants e, 10% on 11 values (mark 20%) and 22% on 2 changes with doping (mark 50%); AlScN's piezoelectric constants d, 13% on 7 values (mark 30%); d33 in wurtzite alloys other than AlScN, 57% on 4 values (mark 30%), which misses; their gain in d33, 37% on 6 changes with doping (mark 50%); AlN alloys' coupling, 36% on 7 values (mark 30%) and 65% on 2 changes with doping (mark 50%), which misses; AlN alloys' sound speed, 6% on 5 values (mark 7%) and 20% on 3 changes with doping (mark 50%); AlN alloys' static permittivity, 19% on 8 values (mark 20%); wurtzites' optical permittivity, 12% on 11 values (mark 10%) and 37% on 5 changes with doping (mark 50%), which misses.", "For AlN and its alloys alone, the sizes were off by these amounts: static permittivity −35 to +15% (9 values); constants e −13 to +24% (14 values); constants d −22 to +28% (9 values); coupling −4 to +94% (7 values); stiffness −16 to +14% (19 values); optical permittivity −6 to −3% (3 values).", "Most alloys' measured values are films' or resonators', and laboratories differ by up to about half, so that error may not all be the method's. Strained films, GaN's piezoelectric constants and hosts other than AlN, GaN and ZnO weren't checked against measurements.", "Against denser k-meshes, in three alloys, the semilocal permittivities, stiffnesses and e33 moved by 0.2% at most, and the shears' e by under 2%.", "In 8 polar cells VASP, along our DFT code's patterns of shifts, differed on average by 12.6% in the ions' part of ε33, 1.2% in e33 and 0.3% in C33.", "In 12 nitride alloys, the standard deviation between two or three quasi-random arrangements was 0 to 8% in e33, 1 to 12% in d33f and 0 to 5% in ε33."], "doubts": ["Some of these results are doubtful; see the notes after them."], "phases": {"wurtzite": {"static_permittivity_33": {"r²SCAN+rVV10": 11.45, "r²SCAN": 11.48, "PBEsol": 12.5, "LDA": 12.3, "HSE06": 11.38}, "static_permittivity_11": {"r²SCAN+rVV10": 9.41, "r²SCAN": 9.45, "PBEsol": 10.25, "LDA": 10.08, "HSE06": 9.26}, "optical_permittivity_33": {"r²SCAN+rVV10": 5.22, "r²SCAN": 5.17, "PBEsol": 5.85, "LDA": 5.85, "HSE06": 4.85}, "optical_permittivity_11": {"r²SCAN+rVV10": 4.98, "r²SCAN": 4.94, "PBEsol": 5.58, "LDA": 5.6, "HSE06": 4.62}, "e33_C_per_m2": {"r²SCAN+rVV10": 1.84, "r²SCAN": 1.75, "PBEsol": 1.93, "LDA": 2.07, "HSE06": 1.75}, "e31_C_per_m2": {"r²SCAN+rVV10": -0.53, "r²SCAN": -0.51, "PBEsol": -0.56, "LDA": -0.59, "HSE06": -0.51}, "e15_C_per_m2": {"r²SCAN+rVV10": -0.28, "r²SCAN": -0.26, "PBEsol": -0.3, "LDA": -0.33, "HSE06": -0.26}, "d33_pm_per_V": {"r²SCAN+rVV10": 10.8, "r²SCAN": 10.0, "PBEsol": 12.9, "LDA": 13.6, "HSE06": 10.3}, "d31_pm_per_V": {"r²SCAN+rVV10": -3.9, "r²SCAN": -3.7, "PBEsol": -4.8, "LDA": -5.0, "HSE06": -3.8}, "d15_pm_per_V": {"r²SCAN+rVV10": -3.0, "r²SCAN": -2.8, "PBEsol": -3.6, "LDA": -3.7, "HSE06": -2.8}, "d33f_pm_per_V": {"r²SCAN+rVV10": 7.46, "r²SCAN": 7.03, "PBEsol": 8.6, "LDA": 8.93, "HSE06": 7.14}, "e31f_C_per_m2": {"r²SCAN+rVV10": -1.31, "r²SCAN": -1.22, "PBEsol": -1.44, "LDA": -1.57, "HSE06": -1.24}, "thickness_coupling_kt2_percent": {"r²SCAN+rVV10": 11.9, "r²SCAN": 10.8, "PBEsol": 13.0, "LDA": 14.5, "HSE06": 11.1}, "C33_GPa": {"r²SCAN+rVV10": 247, "r²SCAN": 248, "PBEsol": 224, "LDA": 232, "HSE06": 245}, "C11_GPa": {"r²SCAN+rVV10": 301, "r²SCAN": 299, "PBEsol": 279, "LDA": 295, "HSE06": 298}, "C12_GPa": {"r²SCAN+rVV10": 121, "r²SCAN": 118, "PBEsol": 118, "LDA": 126, "HSE06": 118}, "C13_GPa": {"r²SCAN+rVV10": 105, "r²SCAN": 101, "PBEsol": 102, "LDA": 110, "HSE06": 102}, "C44_GPa": {"r²SCAN+rVV10": 93, "r²SCAN": 93, "PBEsol": 84, "LDA": 88, "HSE06": 93}, "sound_speed_along_c_km_per_s": {"r²SCAN+rVV10": 8.42, "r²SCAN": 8.41, "PBEsol": 8.1, "LDA": 8.2, "HSE06": 8.36}, "gap_eV": {"r²SCAN+rVV10": 0.65, "r²SCAN": 0.67, "PBEsol": 0.49, "LDA": 0.43, "HSE06": 1.58}, "lattice_constants_A": {"r²SCAN+rVV10": [3.205, 5.04], "r²SCAN": [3.21, 5.051], "PBEsol": [3.215, 5.046], "LDA": [3.188, 4.999], "HSE06": [3.208, 5.042]}, "what_explains_them_in_r²SCAN+rVV10": {"c_over_a": 1.572, "mean_u": 0.3849, "least_and_most_buckling_of_a_column_A": [0.39, 0.7], "volume_per_cation_site_A3": 22.42, "density_g_per_cm3": 3.954, "by_element": {"Al": {"coordination": 3.8, "bond_A": 1.888, "bader_charge_e": 2.49, "born_charge_11_33_e": [2.62, 2.76], "shift_against_N_pm_per_MV_per_cm": 0.28, "shift_against_N_pm_per_percent_of_strain": 0.91}, "W": {"coordination": 3.9, "bond_A": 1.87, "bader_charge_e": 2.48, "born_charge_11_33_e": [3.35, 4.16], "shift_against_N_pm_per_MV_per_cm": 0.21, "shift_against_N_pm_per_percent_of_strain": 1.82}, "Mg": {"coordination": 3.8, "bond_A": 2.049, "bader_charge_e": 1.7, "born_charge_11_33_e": [1.88, 2.05], "shift_against_N_pm_per_MV_per_cm": 0.31, "shift_against_N_pm_per_percent_of_strain": 1.65}, "N": {"coordination": 3.7, "bond_A": 1.915, "bader_charge_e": -2.29, "born_charge_11_33_e": [-2.5, -2.7]}}, "largest_shear_stress_that_the_held_shape_leaves_GPa": 0.5, "effective_polar_frequency_11_33_per_cm": [584, 528], "ions'_part_of_the_permittivity_33": {"linear": 6.23, "between fields of ±1 MV/cm": 6.23}, "with_the_ions_clamped": {"e33_C_per_m2": -0.44, "C33_GPa": 408}, "ions'_part_of_e33_C_per_m2": {"linear": 2.28, "between strains of ±0.5%": 2.28}}}}, "changes": {"from": "AlN, stress-free", "the wurtzite phase's static permittivity along c": {"r²SCAN+rVV10": 2.3, "r²SCAN": 2.31, "PBEsol": 2.71, "LDA": 2.77, "HSE06": 2.23, "methods_agree_on_the_sign": "yes"}, "the wurtzite phase's e33, in C/m²": {"r²SCAN+rVV10": 0.33, "r²SCAN": 0.29, "PBEsol": 0.34, "LDA": 0.43, "HSE06": 0.22, "methods_agree_on_the_sign": "yes"}, "the wurtzite phase's d33 with its plane clamped, in pm/V": {"r²SCAN+rVV10": 3.54, "r²SCAN": 3.22, "PBEsol": 4.12, "LDA": 4.5, "HSE06": 3.12, "methods_agree_on_the_sign": "yes"}, "the wurtzite phase's thickness coupling kt², in %": {"r²SCAN+rVV10": 5.1, "r²SCAN": 4.4, "PBEsol": 5.4, "LDA": 6.6, "HSE06": 4.0, "methods_agree_on_the_sign": "yes"}, "the wurtzite phase's C33, in GPa": {"r²SCAN+rVV10": -137, "r²SCAN": -136, "PBEsol": -130, "LDA": -139, "HSE06": -136, "methods_agree_on_the_sign": "yes"}}, "r²SCAN+rVV10_structure_of_the_wurtzite_phase": {"cell_A": [[9.616, 0.0, 0.0], [0.0, 11.104, 0.0], [0.0, 0.0, 10.079]], "fractional_positions": {"Al": "0.0055 0.0047 0.0040; 0.1592 0.2493 0.9965; 0.9896 0.1604 0.2534; 0.9976 0.0015 0.5004; 0.1598 0.2442 0.4961; 0.9902 0.1625 0.7538; 0.1587 0.4185 0.7587; 0.0010 0.6816 0.2579; 0.1620 0.9180 0.2575; 0.9885 0.5031 0.5040; 0.0011 0.6728 0.7536; 0.1482 0.9110 0.7554; 0.3373 0.1622 0.2627; 0.5086 0.4127 0.2564; 0.5065 0.2495 0.4791; 0.3265 0.5051 0.9977; 0.5017 0.7354 0.0020; 0.4956 0.9129 0.2566; 0.5076 0.7493 0.5017; 0.5117 0.9136 0.7416; 0.8354 0.2525 0.0043; 0.6701 0.1694 0.2551; 0.6714 0.9967 0.4976; 0.8328 0.2522 0.5012; 0.6803 0.1600 0.7456; 0.8378 0.4142 0.7521; 0.6719 0.5052 0.0007; 0.8451 0.9110 0.2570; 0.6713 0.5038 0.4932; 0.8333 0.7470 0.4975; 0.6700 0.6779 0.7507; 0.8360 0.9145 0.7390", "W": "0.1648 0.4121 0.2498; 0.3303 0.1649 0.7419; 0.5030 0.4158 0.7456; 0.6699 0.9989 0.9996", "Mg": "0.9960 0.5006 0.9908; 0.1611 0.7503 0.0002; 0.1654 0.7538 0.4939; 0.3293 0.9882 0.0093; 0.5004 0.2522 0.0105; 0.3341 0.9941 0.4833; 0.3361 0.6811 0.2521; 0.3403 0.5052 0.4904; 0.3312 0.6789 0.7435; 0.8259 0.4175 0.2519; 0.8358 0.7432 0.0038; 0.6642 0.6706 0.2506", "N": "0.9971 0.0042 0.1904; 0.1634 0.2444 0.1909; 0.9948 0.1699 0.4423; 0.1533 0.4092 0.4361; 0.9939 0.0056 0.6912; 0.1600 0.2457 0.6910; 0.9970 0.1710 0.9414; 0.1776 0.4065 0.9420; 0.0174 0.5017 0.1994; 0.1566 0.7605 0.2048; 0.9872 0.6569 0.4419; 0.1508 0.9310 0.4389; 0.0012 0.4948 0.6934; 0.1528 0.7589 0.6963; 0.9968 0.6632 0.9305; 0.1541 0.9296 0.9348; 0.3344 0.0043 0.2115; 0.4995 0.2451 0.2113; 0.3323 0.1819 0.4521; 0.5165 0.4109 0.4451; 0.3379 0.0044 0.7041; 0.5081 0.2431 0.6936; 0.3237 0.1714 0.9227; 0.4970 0.4225 0.9271; 0.3321 0.4803 0.1924; 0.5039 0.7684 0.1779; 0.3488 0.6746 0.4527; 0.5183 0.9139 0.4405; 0.3352 0.4774 0.6977; 0.5146 0.7591 0.6906; 0.3425 0.6590 0.9488; 0.5172 0.9171 0.9327; 0.6696 0.0036 0.1868; 0.8321 0.2392 0.1889; 0.6712 0.1635 0.4442; 0.8314 0.4141 0.4579; 0.6707 0.0021 0.6898; 0.8332 0.2494 0.6927; 0.6731 0.1601 0.9366; 0.8169 0.4063 0.9367; 0.6511 0.4935 0.1805; 0.8416 0.7571 0.2026; 0.6703 0.6644 0.4569; 0.8347 0.9194 0.4449; 0.6643 0.5002 0.6937; 0.8340 0.7529 0.6904; 0.6593 0.6599 0.9338; 0.8320 0.9322 0.9353"}}, "notes_on_the_results": {"doubts": ["In PBEsol and LDA the wurtzite phase's gap is under 0.6 eV, where a functional's error in the gap can weigh heavily on the responses."]}, "run_times": ["one phase's search with PET-MAD, and its r²SCAN+rVV10 relaxations in our DFT code, 2 runs (96 atoms): 188 to 250 s each on 8 vCPUs (Intel Xeon).", "r²SCAN+rVV10 relaxations and responses to fields and strains, for 1 phase, in our DFT code (96 atoms): 2,828 s on 16 vCPUs (Intel Xeon).", "the phases relaxed again in r²SCAN, in our DFT code, with steps from PET-MAD (96 atoms): 59 s on 8 vCPUs (Intel Xeon).", "r²SCAN relaxations and responses to fields and strains, for 1 phase, in our DFT code (96 atoms): 709 s on 16 vCPUs (Intel Xeon).", "the phases relaxed again in PBEsol, in our DFT code, with steps from PET-MAD (96 atoms): 39 s on 8 vCPUs (AMD EPYC).", "PBEsol relaxations and responses to fields and strains, for 1 phase, in our DFT code (96 atoms): 1,508 s on 16 vCPUs (Intel Xeon Platinum 8259CL).", "the phases relaxed again in LDA, in our DFT code, with steps from PET-MAD (96 atoms): 71 s on 8 vCPUs (Intel Xeon).", "LDA relaxations and responses to fields and strains, for 1 phase, in our DFT code (96 atoms): 1,328 s on 16 vCPUs (Intel Xeon).", "HSE06 relaxations and responses to fields and strains, for 1 phase, in our DFT code (96 atoms): 4,074 s on 16 vCPUs (AMD EPYC)."]}